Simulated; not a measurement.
{"subject": "A step of wet etching: the Si–N bond of SiF₃–N(SiH₃)₂, attacked in water by water, helped by NH₄⁺, with 3 further water molecules", "context": "The cluster is a free molecule that stands for one site of silicon nitride, with no lattice to hold it. The etchant is met in ammonium salts. Clusters and etchants are crossed systematically, so this needn't be a workable etch, and one step's rate isn't a film's etch rate.", "cluster_smiles": "F[Si:1](F)(F)[N:2]([SiH3])[SiH3]", "etchant_smiles": "[OH2:3].[NH4+]", "numbered_atoms": "1 is the centre, 2 leaves it, and 3 or an atom like it attacks. Protons on N, O, S and halogens are free to move, so the names are of the starting forms.", "total_charge": 1, "method": {"search": "A learned potential (OrbMol-v2), with a correction for the solvent that we fitted to DFT, searched at random for the complexes, intermediates and saddles, with protons passing directly or by way of the other molecules. It kept only paths on which the named etchant breaks the named bond, though a water may bind the centre too, and which leave the cluster's other bonds whole. So an attack by another of the molecules, on another bond or on a capping group may be faster. Most of that search ran on a quicker network that we taught to copy the potential, which then refined the lowest. All structures are closed shells, so no path by way of radicals, or of the solid's own electrons and holes, was searched.", "structures_and_vibrations": "B3LYP-D4 in PySCF, in a C-PCM continuum of water with SMD's radii (but at least 2 Å for metals), then converged the lowest candidates, followed each saddle downhill to both its ends by relaxations in short steps, and gave the vibrations, by differences of its forces. Its basis is def2-SVP on H to F, and def2-TZVP on heavier atoms without the main groups' f functions, with diffuse functions on N, chalcogens and halogens. Every structure, vibration and energy here is from DFT or beyond. ", "energies": "Final energies are single points by PySCF, in the def2-TZVPD basis with density fitting, in SMD's continuum of water at 25 °C, with SMD18's radii for Br and I and at least 2 Å for each metal. Elements past Kr have def2's scalar-relativistic core potentials, and there is no other relativity, no spin–orbit coupling and no counterpoise correction. The second continuum is C-PCM, with 1.2 times the van der Waals radii (1.32 Å for H, and at least 2.4 Å for metals) and no surface tensions. The values in a vacuum are on the same structures. There most ions with two or more negative charges don't bind their last electrons, which only the basis holds in. CCSD(T) is a composite estimate of its basis limit in a vacuum, with ωB97M-V's solvation energy added: Hartree–Fock in quadruple zeta, MP2's correlation extrapolated from triple and quadruple zeta (both by PySCF), and Psi4's DLPNO-CCSD(T) less its local MP2 in triple zeta, with its normal cut-offs, but for a tight one on pairs and looser ones on triples. The bases are jun-cc-pV(n+d)Z for H, B to F and Al to Cl, cc-pwCVnZ for the d block, and aug-cc-pwCVnZ less its highest diffuse shell for the heavier p block, with core potentials from Cu on. The d block's outer cores and the heavier p block's d shells are correlated, and other cores are frozen. On 14 small reactions of ours, the local approximation was 0.014 eV (0.6% of their mean size) from canonical CCSD(T) on average, and at most 0.04 eV (3%), and bound every complex a little too weakly.", "charges_and_bond_orders": "Charges, Wiberg's bond orders (both in intrinsic atomic orbitals) and frontier levels are ωB97M-V's in SMD. Atoms are numbered by their lines in that point's own structure, and angles are in degrees.", "free_energies": "A free energy adds to each method's energy the zero-point and thermal terms of a rigid rotor and harmonic oscillator, with Grimme's free-rotor entropy for soft modes, at 1 mol/L. Each state is the lowest arrangement that was found for it, with no symmetry number or entropy of conformers, so values are for one bond. Changes of conformer and of hydrogen bonds, the moves of protons away from an intermediate's centre or within the reactants' and products' complexes, and a metal's uptake of water are all taken to be fast.", "barriers_and_rates": "The barrier is the largest rise in free energy along the path, from the separate reactants, their complex, or any intermediate that is reached before that rise's top. B3LYP-D4, with estimated thermal terms, judges which minima off the path are so reached. But where such a minimum seemed deep enough to raise the barrier, and its way in lay within about 30 kJ/mol of that top, ωB97M-V at 25 °C settles it for all methods. Every method's barrier is along the path that is lowest by ωB97M-V, which needn't be its own lowest. Rates are Eyring's, with no tunnelling or recrossing. The continuum is that of pure water at 25 °C at every temperature, which is a rough stand-in for a hot or concentrated bath, and its own entropy is counted in the energy. Bringing molecules together costs a gas's entropy here, so a barrier from the separate reactants probably grows too fast with temperature, by roughly 15 kJ/mol in 100 K, and these rates give no reliable activation energy."}, "known_errors": "These calculations missed their check against measurements, in every method. On 31 measured rates of molecules in water, ωB97M-V's barriers are 13 kJ/mol (17%) off on average, which is over a hundredfold in rate. It orders 49 of 53 clearly different pairs of molecules' rates rightly, but its differences are about as far off as the measured ones are large. Against 19 etch rates of Si, Ge and their compounds, each taken as one site's barrier, it's 27 kJ/mol (30%) off, and orders only 16 of 21 clear pairs rightly, so it doesn't predict selectivities. Its 22 activation energies are 30 kJ/mol (51%) too low on average. No molecule tested an oxidation, fluoride's attack on Si, or any bond of Si or Ge but Si–O, and nothing tested HfO₂, ZrO₂, a low-k film or any III–V compound but AlN. For Si–N bonds, ωB97M-V's barriers are 38 kJ/mol (40%) too low on average against six etch rates of silicon nitride, and they wrongly make it faster than silica in dilute HF. Water's own path also runs in such a bath, so a barrier above water's doesn't mean that this etchant slows the step. In our own tests, three new searches in place of the one, with an earlier and less thorough way of following them up, moved 102 barriers by 4 kJ/mol (6%) on average, 13 of them by over 10, and by at most 26. Converging and vibrating the structures again in a triple-zeta basis on every atom moved 21 smaller cases' barriers by 1.2 kJ/mol (1.4%) on average, and by at most 4. The forces leave out the grid's response. Adding it, on a finer grid, moved 34 structures' free energies by 0.3 kJ/mol on average (0.4% of a typical barrier), and by at most 3.", "separate_reactants": {"about": "The zero of every level is the cluster alone at 1 mol/L, and the etchant together with its waters at 1 mol/L, each in the continuum. The etchant's waters are arranged as in a further search, for forms with fewer hydrogen bonds, whose softer vibrations lower the free energy. ", "cluster": {"centre": "Si2", "centre's_charge": 2.08, "centre's_neighbours": [{"atoms": "Si2–N5", "group": "N(Si)(Si), which leaves", "length_ang": 1.675, "bond_order": 0.83, "charge": -1.36, "hydrogen_bonds_accepted": 0}, {"atoms": "Si2–F1", "group": "F", "length_ang": 1.591, "bond_order": 0.66, "charge": -0.56, "hydrogen_bonds_accepted": 0, "angle_from_the_leaving_atom": 114}, {"atoms": "Si2–F3", "group": "F", "length_ang": 1.592, "bond_order": 0.65, "charge": -0.56, "hydrogen_bonds_accepted": 0, "angle_from_the_leaving_atom": 110}, {"atoms": "Si2–F4", "group": "F", "length_ang": 1.592, "bond_order": 0.66, "charge": -0.56, "hydrogen_bonds_accepted": 0, "angle_from_the_leaving_atom": 114}], "highest_filled_eV": -10.519, "lowest_empty_eV": 0.73}, "etchant_with_its_waters": {"molecules": "NH₄⁺ + 4 H₂O", "highest_filled_eV": -11.827, "imaginary_modes_counted_as_real_per_cm": ["42i", "26i", "24i"]}}, "mechanism": "associative: the centre takes a new group, and the bond breaks afterwards", "lowest_path_found": [{"point": "the reactants' complex", "molecules": "Si₃H₆NF₃ + NH₄⁺ + 4 H₂O", "free_energy_at_25_C_kJ_per_mol": {"ωB97M-V": 39.0, "PBE0-D3(BJ)": 38.1, "r²SCAN-D4": 31.2, "LC-ωPBE-D3(BJ)": 41.7, "ωB97M-V in C-PCM": 44.9}, "energy_without_thermal_terms_by_ωB97M-V_kJ_per_mol": -47.3, "centre": "Si2", "centre's_charge": 2.05, "centre's_neighbours": [{"atoms": "Si2–N5", "group": "N(Si)(Si), which leaves", "length_ang": 1.678, "bond_order": 0.83, "charge": -1.35, "hydrogen_bonds_accepted": 0}, {"atoms": "Si2–F1", "group": "F", "length_ang": 1.588, "bond_order": 0.66, "charge": -0.56, "hydrogen_bonds_accepted": 0, "angle_from_the_leaving_atom": 114}, {"atoms": "Si2–F3", "group": "F", "length_ang": 1.592, "bond_order": 0.65, "charge": -0.56, "hydrogen_bonds_accepted": 0, "angle_from_the_leaving_atom": 116}, {"atoms": "Si2–F4", "group": "F", "length_ang": 1.6, "bond_order": 0.64, "charge": -0.57, "hydrogen_bonds_accepted": 0, "angle_from_the_leaving_atom": 110}]}, {"point": "saddle 1", "what": "Between the two ends of its descents, Si2–O10 forms.", "unstable_mode_per_cm": "122i", "that_mode_mostly_changes": ["Si2–O10"], "free_energy_at_25_C_kJ_per_mol": {"ωB97M-V": 47.8, "PBE0-D3(BJ)": 48.9, "r²SCAN-D4": 40.7, "LC-ωPBE-D3(BJ)": 50.8, "ωB97M-V in C-PCM": 56.4}, "energy_without_thermal_terms_by_ωB97M-V_kJ_per_mol": -44.1, "centre": "Si2", "centre's_charge": 2.01, "centre's_neighbours": [{"atoms": "Si2–N5", "group": "N(Si)(Si), which leaves", "length_ang": 1.692, "bond_order": 0.8, "charge": -1.35, "hydrogen_bonds_accepted": 0}, {"atoms": "Si2–F1", "group": "F", "length_ang": 1.633, "bond_order": 0.59, "charge": -0.59, "hydrogen_bonds_accepted": 0, "angle_from_the_leaving_atom": 102}, {"atoms": "Si2–F3", "group": "F", "length_ang": 1.599, "bond_order": 0.65, "charge": -0.57, "hydrogen_bonds_accepted": 0, "angle_from_the_leaving_atom": 119}, {"atoms": "Si2–F4", "group": "F", "length_ang": 1.604, "bond_order": 0.63, "charge": -0.57, "hydrogen_bonds_accepted": 0, "angle_from_the_leaving_atom": 120}, {"atoms": "Si2–O10", "group": "OH₂", "length_ang": 2.311, "bond_order": 0.2, "charge": -0.72, "hydrogen_bonds_accepted": 1, "angle_from_the_leaving_atom": 88}]}, {"point": "intermediate 1", "what": "an adduct", "molecules": "Si₃H₈NOF₃ + NH₄⁺ + 3 H₂O", "free_energy_at_25_C_kJ_per_mol": {"ωB97M-V": 25.0, "PBE0-D3(BJ)": 21.0, "r²SCAN-D4": 14.1, "LC-ωPBE-D3(BJ)": 22.2, "ωB97M-V in C-PCM": 38.7}, "energy_without_thermal_terms_by_ωB97M-V_kJ_per_mol": -70.7, "centre": "Si2", "centre's_charge": 1.98, "centre's_neighbours": [{"atoms": "Si2–N5", "group": "N(Si)(Si), which leaves", "length_ang": 1.734, "bond_order": 0.74, "charge": -1.33, "hydrogen_bonds_accepted": 0}, {"atoms": "Si2–F1", "group": "F", "length_ang": 1.694, "bond_order": 0.5, "charge": -0.62, "hydrogen_bonds_accepted": 0, "angle_from_the_leaving_atom": 93}, {"atoms": "Si2–F3", "group": "F", "length_ang": 1.692, "bond_order": 0.5, "charge": -0.62, "hydrogen_bonds_accepted": 0, "angle_from_the_leaving_atom": 93}, {"atoms": "Si2–F4", "group": "F", "length_ang": 1.635, "bond_order": 0.61, "charge": -0.59, "hydrogen_bonds_accepted": 0, "angle_from_the_leaving_atom": 121}, {"atoms": "Si2–O12", "group": "OH₂", "length_ang": 1.734, "bond_order": 0.56, "charge": -0.72, "hydrogen_bonds_accepted": 0, "angle_from_the_leaving_atom": 123}]}, {"point": "saddle 2", "what": "Between the two ends of its descents, H26 moves from O10 to O12.", "unstable_mode_per_cm": "473i", "that_mode_mostly_changes": ["O12–H26", "O10–H26"], "free_energy_at_25_C_kJ_per_mol": {"ωB97M-V": 22.9, "PBE0-D3(BJ)": 20.1, "r²SCAN-D4": 7.2, "LC-ωPBE-D3(BJ)": 21.6, "ωB97M-V in C-PCM": 35.5}, "energy_without_thermal_terms_by_ωB97M-V_kJ_per_mol": -60.5, "note": "By ωB97M-V, with the thermal terms, it lies under a neighbouring minimum, and so is no barrier from that side.", "centre": "Si2", "centre's_charge": 1.97, "centre's_neighbours": [{"atoms": "Si2–N5", "group": "N(Si)(Si), which leaves", "length_ang": 1.735, "bond_order": 0.74, "charge": -1.33, "hydrogen_bonds_accepted": 0}, {"atoms": "Si2–F1", "group": "F", "length_ang": 1.71, "bond_order": 0.48, "charge": -0.6, "hydrogen_bonds_accepted": 1, "angle_from_the_leaving_atom": 92}, {"atoms": "Si2–F3", "group": "F", "length_ang": 1.637, "bond_order": 0.6, "charge": -0.59, "hydrogen_bonds_accepted": 0, "angle_from_the_leaving_atom": 121}, {"atoms": "Si2–F4", "group": "F", "length_ang": 1.71, "bond_order": 0.48, "charge": -0.62, "hydrogen_bonds_accepted": 1, "angle_from_the_leaving_atom": 93}, {"atoms": "Si2–O10", "group": "OH₂", "length_ang": 1.705, "bond_order": 0.61, "charge": -0.77, "hydrogen_bonds_accepted": 0, "angle_from_the_leaving_atom": 122}], "other_changing_bonds": [{"atoms": "O10–H26", "length_ang": 1.187, "bond_order": 0.43}, {"atoms": "O12–H26", "length_ang": 1.226, "bond_order": 0.4}]}, {"point": "intermediate 2", "what": "an adduct", "molecules": "Si₃H₇NOF₃⁻ + NH₄⁺ + H₃O⁺ + 2 H₂O", "free_energy_at_25_C_kJ_per_mol": {"ωB97M-V": 21.6, "PBE0-D3(BJ)": 19.6, "r²SCAN-D4": 11.4, "LC-ωPBE-D3(BJ)": 22.0, "ωB97M-V in C-PCM": 40.0}, "energy_without_thermal_terms_by_ωB97M-V_kJ_per_mol": -74.4, "centre": "Si2", "centre's_charge": 1.96, "centre's_neighbours": [{"atoms": "Si2–N5", "group": "N(Si)(Si), which leaves", "length_ang": 1.741, "bond_order": 0.72, "charge": -1.33, "hydrogen_bonds_accepted": 0}, {"atoms": "Si2–F1", "group": "F", "length_ang": 1.641, "bond_order": 0.6, "charge": -0.6, "hydrogen_bonds_accepted": 0, "angle_from_the_leaving_atom": 120}, {"atoms": "Si2–F3", "group": "F", "length_ang": 1.708, "bond_order": 0.49, "charge": -0.63, "hydrogen_bonds_accepted": 0, "angle_from_the_leaving_atom": 92}, {"atoms": "Si2–F4", "group": "F", "length_ang": 1.722, "bond_order": 0.46, "charge": -0.61, "hydrogen_bonds_accepted": 1, "angle_from_the_leaving_atom": 92}, {"atoms": "Si2–O10", "group": "OH", "length_ang": 1.69, "bond_order": 0.65, "charge": -0.84, "hydrogen_bonds_accepted": 1, "angle_from_the_leaving_atom": 124}]}, {"point": "saddle 3", "what": "Between the two ends of its descents, H22 moves from O12 to N5.", "unstable_mode_per_cm": "1064i", "that_mode_mostly_changes": ["N5–H22", "O12–H22"], "free_energy_at_25_C_kJ_per_mol": {"ωB97M-V": 48.4, "PBE0-D3(BJ)": 41.6, "r²SCAN-D4": 31.2, "LC-ωPBE-D3(BJ)": 44.9, "ωB97M-V in C-PCM": 61.4}, "energy_without_thermal_terms_by_ωB97M-V_kJ_per_mol": -47.2, "centre": "Si2", "centre's_charge": 1.97, "centre's_neighbours": [{"atoms": "Si2–N5", "group": "N(Si)(Si), which leaves", "length_ang": 1.817, "bond_order": 0.6, "charge": -1.22, "hydrogen_bonds_accepted": 1}, {"atoms": "Si2–F1", "group": "F", "length_ang": 1.71, "bond_order": 0.48, "charge": -0.61, "hydrogen_bonds_accepted": 1, "angle_from_the_leaving_atom": 89}, {"atoms": "Si2–F3", "group": "F", "length_ang": 1.699, "bond_order": 0.51, "charge": -0.62, "hydrogen_bonds_accepted": 0, "angle_from_the_leaving_atom": 91}, {"atoms": "Si2–F4", "group": "F", "length_ang": 1.632, "bond_order": 0.61, "charge": -0.59, "hydrogen_bonds_accepted": 0, "angle_from_the_leaving_atom": 119}, {"atoms": "Si2–O8", "group": "OH", "length_ang": 1.665, "bond_order": 0.72, "charge": -0.87, "hydrogen_bonds_accepted": 1, "angle_from_the_leaving_atom": 121}], "other_changing_bonds": [{"atoms": "N5–H22", "length_ang": 1.299, "bond_order": 0.42}, {"atoms": "O12–H22", "length_ang": 1.237, "bond_order": 0.41}]}, {"point": "intermediate 3", "what": "an adduct", "molecules": "Si₃H₈NOF₃ + NH₄⁺ + 3 H₂O", "free_energy_at_25_C_kJ_per_mol": {"ωB97M-V": 23.2, "PBE0-D3(BJ)": 24.0, "r²SCAN-D4": 14.5, "LC-ωPBE-D3(BJ)": 22.9, "ωB97M-V in C-PCM": 29.2}, "energy_without_thermal_terms_by_ωB97M-V_kJ_per_mol": -74.8, "centre": "Si2", "centre's_charge": 1.99, "centre's_neighbours": [{"atoms": "Si2–N5", "group": "NH(Si)(Si), which leaves", "length_ang": 1.983, "bond_order": 0.43, "charge": -1.11, "hydrogen_bonds_accepted": 0}, {"atoms": "Si2–F1", "group": "F", "length_ang": 1.633, "bond_order": 0.59, "charge": -0.58, "hydrogen_bonds_accepted": 0, "angle_from_the_leaving_atom": 87}, {"atoms": "Si2–F3", "group": "F", "length_ang": 1.67, "bond_order": 0.56, "charge": -0.62, "hydrogen_bonds_accepted": 0, "angle_from_the_leaving_atom": 177}, {"atoms": "Si2–F4", "group": "F", "length_ang": 1.627, "bond_order": 0.6, "charge": -0.59, "hydrogen_bonds_accepted": 0, "angle_from_the_leaving_atom": 87}, {"atoms": "Si2–O8", "group": "OH", "length_ang": 1.644, "bond_order": 0.73, "charge": -0.89, "hydrogen_bonds_accepted": 1, "angle_from_the_leaving_atom": 88}]}, {"point": "saddle 4", "what": "Between the two ends of its descents, Si2–N5 breaks.", "unstable_mode_per_cm": "179i", "that_mode_mostly_changes": ["Si2–N5"], "free_energy_at_25_C_kJ_per_mol": {"ωB97M-V": 27.4, "PBE0-D3(BJ)": 29.1, "r²SCAN-D4": 17.2, "LC-ωPBE-D3(BJ)": 31.8, "ωB97M-V in C-PCM": 34.0}, "energy_without_thermal_terms_by_ωB97M-V_kJ_per_mol": -65.7, "centre": "Si2", "centre's_charge": 2.03, "centre's_neighbours": [{"atoms": "Si2–N5", "group": "NH(Si)(Si), which leaves", "length_ang": 2.341, "bond_order": 0.25, "charge": -1.13, "hydrogen_bonds_accepted": 0}, {"atoms": "Si2–F1", "group": "F", "length_ang": 1.618, "bond_order": 0.6, "charge": -0.56, "hydrogen_bonds_accepted": 1, "angle_from_the_leaving_atom": 81}, {"atoms": "Si2–F3", "group": "F", "length_ang": 1.634, "bond_order": 0.59, "charge": -0.61, "hydrogen_bonds_accepted": 0, "angle_from_the_leaving_atom": 173}, {"atoms": "Si2–F4", "group": "F", "length_ang": 1.61, "bond_order": 0.62, "charge": -0.57, "hydrogen_bonds_accepted": 0, "angle_from_the_leaving_atom": 80}, {"atoms": "Si2–O8", "group": "OH", "length_ang": 1.602, "bond_order": 0.83, "charge": -0.92, "hydrogen_bonds_accepted": 0, "angle_from_the_leaving_atom": 89}]}, {"point": "the products' complex", "molecules": "SiH₂O₂F₃⁻ + Si₂H₈N⁺ + NH₄⁺ + 2 H₂O", "free_energy_at_25_C_kJ_per_mol": {"ωB97M-V": -5.2, "PBE0-D3(BJ)": -9.8, "r²SCAN-D4": -18.3, "LC-ωPBE-D3(BJ)": -8.1, "ωB97M-V in C-PCM": -0.5}, "energy_without_thermal_terms_by_ωB97M-V_kJ_per_mol": -99.7, "centre": "Si2", "centre's_charge": 2.0, "centre's_neighbours": [{"atoms": "Si2–N5", "group": "NH₂(Si)(Si), which leaves", "length_ang": 3.903, "bond_order": 0, "charge": -0.96, "hydrogen_bonds_accepted": 0}, {"atoms": "Si2–F1", "group": "F", "length_ang": 1.637, "bond_order": 0.6, "charge": -0.6, "hydrogen_bonds_accepted": 0}, {"atoms": "Si2–F3", "group": "F", "length_ang": 1.702, "bond_order": 0.51, "charge": -0.65, "hydrogen_bonds_accepted": 0}, {"atoms": "Si2–F4", "group": "F", "length_ang": 1.707, "bond_order": 0.48, "charge": -0.62, "hydrogen_bonds_accepted": 1}, {"atoms": "Si2–O8", "group": "OH", "length_ang": 1.671, "bond_order": 0.69, "charge": -0.89, "hydrogen_bonds_accepted": 1}, {"atoms": "Si2–O12", "group": "OH", "length_ang": 1.677, "bond_order": 0.67, "charge": -0.88, "hydrogen_bonds_accepted": 1}], "imaginary_modes_counted_as_real_per_cm": ["1i"]}], "barrier": {"at_25_C_kJ_per_mol": {"ωB97M-V": 48.4, "PBE0-D3(BJ)": 48.9, "r²SCAN-D4": 40.7, "LC-ωPBE-D3(BJ)": 50.8, "ωB97M-V in C-PCM": 61.4}, "range_over_the_methods_kJ_per_mol": 20.7, "that_range_as_percent_of_ωB97M-V's_barrier": 43, "by_ωB97M-V_it_runs": "from the separate reactants to saddle 3", "its_parts_by_ωB97M-V_kJ_per_mol": {"energy_in_a_vacuum": 18.1, "the_continuum": -65.3, "zero_point_energy": 18.5, "thermal_enthalpy": -15.4, "minus_T_times_entropy": 92.6}, "the_same_rise_by_the_structures'_B3LYP-D4_kJ_per_mol": 44.9}, "rates": [{"celsius": 25, "barrier_by_ωB97M-V_kJ_per_mol": 48.4, "log10_of_the_rate_per_second_with_1_mol_per_L_of_etchant": {"ωB97M-V": 4.3, "PBE0-D3(BJ)": 4.2, "r²SCAN-D4": 5.7, "LC-ωPBE-D3(BJ)": 3.9, "ωB97M-V in C-PCM": 2.0}, "log10_of_the_dilute_rate_constant_from_the_separate_reactants_by_ωB97M-V_L_per_mol_s": 4.3}, {"celsius": 80, "barrier_by_ωB97M-V_kJ_per_mol": 64.1, "log10_of_the_rate_per_second_with_1_mol_per_L_of_etchant": {"ωB97M-V": 3.4, "PBE0-D3(BJ)": 3.5, "r²SCAN-D4": 4.7, "LC-ωPBE-D3(BJ)": 3.2, "ωB97M-V in C-PCM": 1.5}}], "another_path": {"mechanism": "associative: the centre takes a new group, and the bond breaks afterwards", "points": ["the reactants' complex", {"point": "saddle 5", "what": "Between the two ends of its descents, Si2–O10 forms and H26 moves from O10 to O11.", "unstable_mode_per_cm": "122i", "that_mode_mostly_changes": ["Si2–O10"], "free_energy_at_25_C_kJ_per_mol": {"ωB97M-V": 48.6, "PBE0-D3(BJ)": 50.3, "r²SCAN-D4": 42.3, "LC-ωPBE-D3(BJ)": 51.5, "ωB97M-V in C-PCM": 55.6}, "energy_without_thermal_terms_by_ωB97M-V_kJ_per_mol": -38.8, "centre": "Si2", "centre's_charge": 2.02, "centre's_neighbours": [{"atoms": "Si2–N5", "group": "N(Si)(Si), which leaves", "length_ang": 1.69, "bond_order": 0.81, "charge": -1.35, "hydrogen_bonds_accepted": 0}, {"atoms": "Si2–F1", "group": "F", "length_ang": 1.629, "bond_order": 0.59, "charge": -0.59, "hydrogen_bonds_accepted": 0, "angle_from_the_leaving_atom": 102}, {"atoms": "Si2–F3", "group": "F", "length_ang": 1.598, "bond_order": 0.65, "charge": -0.57, "hydrogen_bonds_accepted": 0, "angle_from_the_leaving_atom": 119}, {"atoms": "Si2–F4", "group": "F", "length_ang": 1.603, "bond_order": 0.64, "charge": -0.57, "hydrogen_bonds_accepted": 0, "angle_from_the_leaving_atom": 120}, {"atoms": "Si2–O10", "group": "OH₂", "length_ang": 2.36, "bond_order": 0.18, "charge": -0.72, "hydrogen_bonds_accepted": 1, "angle_from_the_leaving_atom": 87}], "other_imaginary_modes_counted_as_real_per_cm": ["10i"]}, "intermediate 2", "saddle 3", "intermediate 3", "saddle 4", "the products' complex"], "barrier_at_25_C_kJ_per_mol": {"ωB97M-V": 48.6, "PBE0-D3(BJ)": 50.3, "r²SCAN-D4": 42.3, "LC-ωPBE-D3(BJ)": 51.5, "ωB97M-V in C-PCM": 61.4}}, "net_reaction": {"about": "That bond's reaction with the neutral reagent, between separate molecules in the continuum with no explicit water, each at 1 mol/L but for water, which is pure. Against eight measured equilibria, ωB97M-V's net reactions are 28 kJ/mol (109%) too favourable for the four in which HF replaces a borate's OH, and 6 (47%) off on average for the rest.", "smiles": "F[Si](F)(F)N([SiH3])[SiH3] + O >> O[Si](F)(F)F + [SiH3]N[SiH3]", "free_energy_at_25_C_kJ_per_mol": {"ωB97M-V": -38.2, "PBE0-D3(BJ)": -36.5, "r²SCAN-D4": -42.2, "LC-ωPBE-D3(BJ)": -33.6, "CCSD(T)": -39.1, "ωB97M-V in C-PCM": -42.2}, "energy_without_thermal_terms_by_ωB97M-V_kJ_per_mol": -18.8}, "other_saddles_or_held_points": {"about": "These are the structures' own B3LYP-D4 energies, with no thermal terms, above the reactants' complex. None is on the paths above.", "list": [{"between": ["intermediate 3", "intermediate 1"], "is_a_saddle": true, "energy_kJ_per_mol": 6.3, "changing_bonds_ang": ["N–H 1.37", "O–H 1.56", "O–H 1.18", "O–H 1.02"]}]}, "starts_in_the_search": 10410, "series": ["Si–N(SiH₃)₂, with NH₂ or F on the centre, in which what changes is the number of F groups on the centre", "SiF₃ bound to N, in which what changes is the group that leaves", "SiF₃ bound to SiH₃ through a bridge, in which what changes is the bridge", "SiF₃–N(SiH₃)₂ with each etchant"], "structures_ang": {"the separate cluster": ["F -1.927 -1.935 0.408", "Si -1.650 -0.385 0.175", "F -2.467 0.034 -1.125", "F -2.358 0.335 1.406", "N -0.030 0.000 -0.006", "Si 1.137 -0.373 1.275", "Si 0.601 0.782 -1.466", "H 1.771 0.876 1.752", "H 2.174 -1.291 0.753", "H 0.373 -1.018 2.368", "H 2.046 0.982 -1.212", "H 0.401 -0.089 -2.646", "H -0.073 2.082 -1.682"], "the reactants' complex": ["F 0.652 -0.385 -2.943", "Si 0.417 0.746 -1.854", "F -0.958 0.424 -1.120", "F 0.066 2.068 -2.685", "N 1.738 1.024 -0.859", "Si 3.125 -0.062 -0.687", "Si 1.827 2.509 0.104", "O 0.529 -1.875 -0.330", "N -2.184 -2.272 -0.877", "O -3.505 -0.574 0.930", "O 0.378 -0.701 2.115", "O -1.617 1.217 1.914", "H 4.331 0.804 -0.714", "H 3.160 -1.015 -1.814", "H 3.096 -0.768 0.611", "H 0.448 3.021 0.278", "H 2.429 2.160 1.412", "H 2.664 3.526 -0.572", "H 1.067 -2.677 -0.265", "H 0.512 -1.491 0.585", "H -1.152 -2.190 -0.697", "H -2.703 -1.635 -0.224", "H -2.385 -2.004 -1.846", "H -2.489 -3.240 -0.731", "H -2.878 0.106 1.271", "H -4.226 -0.069 0.524", "H 1.212 -0.264 2.344", "H -0.286 0.025 2.062", "H -1.409 1.951 1.313", "H -1.857 1.641 2.754"], "saddle 1": ["F -1.669 -0.539 -2.733", "Si -0.690 -0.924 -1.484", "F 0.057 -2.170 -2.152", "F 0.163 0.434 -1.504", "N -1.803 -1.196 -0.239", "Si -3.261 -0.206 -0.184", "Si -1.678 -2.481 0.952", "O -0.162 2.505 0.881", "N 3.122 0.268 -1.064", "O 0.983 -1.339 0.055", "O 0.860 0.270 2.137", "O 2.339 2.833 -0.288", "H -3.710 -0.171 1.228", "H -2.925 1.164 -0.638", "H -4.345 -0.762 -1.027", "H -0.874 -3.597 0.410", "H -1.089 -2.007 2.226", "H -3.059 -2.950 1.220", "H -0.504 3.237 1.419", "H -0.865 2.312 0.239", "H 4.048 0.053 -0.679", "H 2.843 1.248 -0.799", "H 3.157 0.184 -2.085", "H 2.419 -0.399 -0.687", "H 1.316 -2.223 0.274", "H 0.955 -0.798 0.902", "H 0.235 -0.057 2.802", "H 0.438 1.077 1.758", "H 2.268 3.451 -1.031", "H 1.432 2.783 0.093"], "intermediate 1": ["F -1.459 2.096 0.463", "Si -1.860 0.636 -0.297", "F -2.292 -0.902 -0.855", "F -3.424 1.106 -0.374", "N -0.785 0.923 -1.627", "Si -0.547 -0.329 -2.827", "Si 0.026 2.469 -1.756", "O 0.132 0.985 2.963", "N 2.178 0.211 1.065", "O -0.806 -2.560 1.414", "O 1.566 -2.411 0.107", "O -1.363 -0.148 1.168", "H -1.783 -0.649 -3.581", "H -0.009 -1.580 -2.239", "H 0.457 0.167 -3.800", "H 1.035 2.666 -0.684", "H -0.916 3.613 -1.748", "H 0.749 2.494 -3.051", "H 0.104 0.564 3.838", "H 0.013 1.935 3.124", "H 1.958 -0.745 0.709", "H 3.129 0.222 1.451", "H 2.127 0.885 0.293", "H 1.500 0.489 1.802", "H -1.422 -3.163 0.969", "H 0.053 -2.638 0.925", "H 2.251 -3.078 0.275", "H 1.429 -2.420 -0.855", "H -1.189 -1.188 1.245", "H -0.852 0.350 1.884"], "saddle 2": ["F -2.210 0.460 0.269", "Si -0.716 -0.159 0.826", "F -1.223 0.075 2.364", "F 0.809 -0.643 1.429", "N -0.970 -1.679 0.027", "Si 0.291 -2.892 0.067", "Si -2.472 -1.959 -0.830", "O 2.673 1.576 -0.087", "N 3.609 -0.708 1.299", "O 0.047 1.158 0.059", "O -3.424 2.669 -0.832", "O -0.865 2.894 -1.345", "H -0.163 -4.043 -0.752", "H 1.562 -2.404 -0.521", "H 0.562 -3.397 1.436", "H -3.658 -1.852 0.053", "H -2.434 -3.346 -1.355", "H -2.648 -1.051 -1.989", "H 2.928 1.649 -1.022", "H 2.909 2.432 0.306", "H 3.429 0.164 0.755", "H 2.713 -0.990 1.720", "H 3.940 -1.451 0.673", "H 4.310 -0.540 2.030", "H 1.042 1.257 0.066", "H -0.430 1.990 -0.641", "H -3.785 3.323 -0.212", "H -3.251 1.871 -0.296", "H -0.708 2.679 -2.280", "H -1.866 2.917 -1.217"], "intermediate 2": ["F -0.325 -1.733 -2.503", "Si 0.574 -0.566 -1.781", "F 1.269 -0.182 -3.293", "F -0.230 -0.914 -0.298", "N 2.121 -0.971 -1.092", "Si 2.243 -1.308 0.618", "Si 3.530 -1.007 -2.128", "O -0.368 1.544 2.433", "N -1.981 -0.803 1.860", "O -0.109 0.978 -1.698", "O -1.442 2.116 0.125", "O -3.758 0.917 0.335", "H 3.680 -1.495 0.941", "H 1.533 -2.544 1.030", "H 1.757 -0.181 1.452", "H 3.368 -1.933 -3.275", "H 4.668 -1.510 -1.317", "H 3.914 0.332 -2.638", "H -0.394 2.243 3.107", "H 0.567 1.285 2.359", "H -2.820 -0.359 1.443", "H -2.243 -1.597 2.451", "H -1.362 -1.104 1.089", "H -1.473 -0.086 2.406", "H -0.894 1.634 -0.612", "H 0.116 1.571 -2.431", "H -0.992 1.943 1.019", "H -2.360 1.690 0.166", "H -4.462 1.457 0.730", "H -4.126 0.583 -0.500"], "saddle 3": ["F -0.308 -0.611 -1.782", "Si 1.312 -1.005 -1.403", "F 2.938 -1.361 -1.059", "F 1.675 -0.930 -2.992", "N 1.407 0.517 -0.416", "Si 2.949 0.826 0.464", "Si 0.721 1.959 -1.258", "O 0.790 -2.428 -0.713", "N -2.771 -0.575 -0.368", "O -1.114 -2.250 1.251", "O -2.318 1.698 1.367", "O -0.097 0.191 1.596", "H 4.049 1.120 -0.476", "H 2.687 2.026 1.293", "H 3.245 -0.311 1.355", "H 1.493 3.127 -0.779", "H -0.701 2.110 -0.895", "H 0.895 1.818 -2.717", "H 1.503 -2.997 -0.384", "H -1.087 -2.952 1.919", "H -2.028 -0.501 -1.081", "H 0.591 0.334 0.578", "H -2.800 0.305 0.182", "H -2.506 -1.349 0.267", "H -0.463 -2.499 0.553", "H -0.474 -0.736 1.602", "H -2.184 2.573 0.968", "H -2.844 1.855 2.168", "H -0.884 0.802 1.570", "H -3.678 -0.757 -0.810"], "intermediate 3": ["F 0.113 1.802 2.364", "Si -0.259 1.149 0.914", "F -1.853 1.621 1.073", "F -0.053 2.103 -0.388", "N 1.662 0.682 0.760", "Si 2.789 2.018 1.226", "Si 2.085 -0.895 1.547", "O -0.594 -0.450 0.731", "N -2.932 -0.462 -1.961", "O 2.134 0.048 -1.983", "O -3.195 -1.220 0.790", "O -0.236 -1.388 -1.874", "H 2.168 3.314 0.895", "H 4.035 1.819 0.455", "H 3.049 1.893 2.674", "H 1.774 -1.998 0.623", "H 1.372 -0.989 2.833", "H 3.547 -0.847 1.794", "H -0.275 -1.238 -0.903", "H -1.543 -0.723 0.823", "H -2.960 0.557 -2.075", "H -3.205 -0.713 -0.988", "H -1.959 -0.807 -2.118", "H -3.577 -0.895 -2.632", "H 2.056 0.805 -2.582", "H 1.818 0.522 -0.267", "H -3.776 -0.735 1.398", "H -3.364 -2.159 0.969", "H 1.306 -0.470 -2.110", "H -0.126 -2.345 -1.986"], "saddle 4": ["F -2.005 1.127 -0.220", "Si -1.921 -0.280 -1.013", "F -3.477 -0.703 -0.747", "F -2.065 -0.175 -2.614", "N 0.197 0.569 -1.538", "Si 0.110 2.322 -1.853", "Si 0.978 -0.409 -2.803", "O -1.219 -1.548 -0.330", "N -0.502 -1.593 2.931", "O -0.574 1.190 2.368", "O 1.207 -1.928 0.630", "O 1.765 0.668 1.003", "H 1.316 2.745 -2.608", "H -1.089 2.602 -2.670", "H 0.061 3.034 -0.561", "H 0.581 0.166 -4.108", "H 0.539 -1.816 -2.702", "H 2.449 -0.330 -2.647", "H -0.259 -1.658 -0.092", "H -1.209 1.431 1.673", "H -0.613 -0.561 2.805", "H -0.694 1.847 3.071", "H 1.647 -1.052 0.760", "H 0.164 -1.938 2.213", "H -0.146 -1.796 3.871", "H 0.729 0.470 -0.656", "H 1.865 -2.527 0.246", "H -1.409 -2.056 2.806", "H 1.035 0.979 1.586", "H 2.537 1.219 1.200"], "the products' complex": ["F -3.730 0.502 -1.482", "Si -2.612 -0.181 -0.500", "F -3.645 -1.509 -0.247", "F -1.589 1.161 -0.761", "N 1.169 -1.116 -0.252", "Si 2.316 -1.695 -1.547", "Si 1.035 -2.027 1.324", "O -2.602 0.203 1.126", "N -0.513 1.816 2.089", "O 1.644 1.567 0.253", "O 0.525 2.204 -2.118", "O -1.437 -1.162 -1.186", "H 3.672 -1.570 -0.981", "H 2.099 -0.815 -2.710", "H 1.951 -3.099 -1.818", "H 2.402 -2.109 1.872", "H 0.129 -1.235 2.174", "H 0.486 -3.352 0.985", "H -3.105 -0.393 1.700", "H 0.299 1.750 1.434", "H -1.297 1.209 1.757", "H 0.197 -1.076 -0.668", "H -0.328 1.861 -1.779", "H -0.832 2.789 2.138", "H 2.542 1.887 0.427", "H 1.404 -0.105 -0.034", "H 0.354 3.131 -2.346", "H 1.370 1.942 -0.624", "H -1.688 -2.096 -1.249", "H -0.220 1.517 3.025"], "saddle 5": ["F -1.529 -0.038 -3.180", "Si -0.745 -0.566 -1.853", "F 0.001 -1.825 -2.497", "F 0.212 0.706 -1.662", "N -2.009 -0.828 -0.763", "Si -3.471 0.151 -0.914", "Si -2.042 -2.088 0.463", "O -1.070 2.229 1.463", "N 3.169 0.109 -0.908", "O 0.730 -1.230 -0.135", "O 0.843 0.301 1.984", "O 3.336 1.547 1.545", "H -4.433 -0.439 -1.874", "H -4.096 0.211 0.428", "H -3.101 1.517 -1.349", "H -1.540 -1.615 1.772", "H -3.466 -2.474 0.618", "H -1.270 -3.267 0.014", "H -1.969 1.998 1.743", "H -1.148 2.410 0.513", "H 3.976 -0.501 -1.079", "H 3.337 0.688 -0.056", "H 3.030 0.719 -1.721", "H 2.316 -0.465 -0.749", "H 0.955 -2.150 0.071", "H 0.759 -0.702 0.725", "H 0.151 0.986 1.824", "H 1.699 0.774 1.901", "H 4.049 1.323 2.165", "H 3.325 2.517 1.513"]}, "run_times": ["search by a learned potential (OrbMol-v2) plus a model of solvation (30 atoms): 668 s on 32 vCPUs (AMD EPYC).", "convergence of saddles, with the descents to their ends, by B3LYP-D4 in C-PCM water, in PySCF, 6 runs (30 atoms): 801 to 1,157 s each on 16 vCPUs (AMD EPYC, Intel Xeon).", "relaxation of the lowest candidates by B3LYP-D4 in C-PCM water, in PySCF, 5 runs (30 atoms): 447 to 923 s each on 16 vCPUs (AMD EPYC, Intel Xeon).", "vibrations by B3LYP-D4 in C-PCM water, in PySCF, 10 runs (30 atoms): 487 to 1,189 s each on 32 vCPUs (AMD EPYC, Intel Xeon).", "def2-TZVPD single points in PySCF, in four functionals in SMD water, and in ωB97M-V also in C-PCM and a vacuum, 12 runs (30 atoms): 498 to 863 s each on 8 vCPUs (AMD EPYC, Intel Xeon).", "search by a learned potential (OrbMol-v2) plus a model of solvation, 2 runs (13 to 17 atoms): 105 to 461 s each on 16 vCPUs (AMD EPYC, Intel Xeon).", "relaxation of the lowest candidates by B3LYP-D4 in C-PCM water, in PySCF, 5 runs (3 to 17 atoms): 16 to 225 s each on 4 vCPUs (AMD EPYC).", "vibrations by B3LYP-D4 in C-PCM water, in PySCF (13 atoms): 154 s on 16 vCPUs (Intel Xeon).", "vibrations by B3LYP-D4 in C-PCM water, in PySCF, 4 runs (3 to 17 atoms): 7 to 412 s each on 4 vCPUs (AMD EPYC).", "search by a learned potential (OrbMol-v2) plus a model of solvation, 3 runs (3 to 10 atoms): 10 to 133 s each on 4 vCPUs (AMD EPYC).", "def2-TZVPD single points in PySCF, in four functionals in SMD water, and in ωB97M-V also in C-PCM and a vacuum, 5 runs (3 to 17 atoms): 18 to 279 s each on 4 vCPUs (AMD EPYC)."]}